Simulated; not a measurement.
{"title": "Be dissolved in MoP", "series": ["Be in conducting borides, oxides and phosphides, between the sites", "Be in conducting borides, oxides and phosphides, on a metal's site", "Be in conducting borides, oxides and phosphides, on a non-metal's site", "Guests in MoP, between the sites", "Guests in MoP, on the Mo site", "Guests in MoP, on the P site"], "method": "Plane-wave PAW DFT in our DFT code, in a neutral periodic cell of the ideal crystal, of fixed size, at 0 K, with no zero-point energy or spin–orbit coupling. The learned potential PET-OMat-S 1.0 proposed starting structures, and gives none of the values. r²SCAN relaxed them with quicker settings: a 2×2×2 k-mesh, a smearing of 0.2 eV, coarser grids, larger cores for a host's late metals, and plane waves that fade out around 390 eV. r²SCAN's energies are single points at those structures, on a 5×5×5 mesh (interpolated from a coarser one) with that cutoff at 450 eV and a search for lower electronic and magnetic states, and are extrapolated from a smearing of 0.1 eV to none. PBEsol, RPBE and optB86b-vdW gave single points on the coarse mesh, with spin only where r²SCAN has moments and with those structures stretched to each one's own lattice, and take r²SCAN's correction for the mesh.", "definitions": "A solution energy is that of putting one guest atom in the crystal, and is positive where that costs energy. The guest comes from hexagonal close-packed Be. A removed host atom goes to a reservoir at either of two limits. Each is where the host meets that pure element (body-centred cubic Mo; black P) or, if that comes first, where the other element's vacancies cost nothing. Each method has its own limits, which are named as in r²SCAN. These are outer bounds, which ignore antisites, the host's other compounds and any that the guest would form. A relaxation volume is by how much the defect would swell the crystal at a fixed shape (which the bulk modulus also assumes), from the cell's pressure. The strain energy is roughly what that swelling would take off the solution energy, and hasn't been taken off. A route's highest saddle includes the making of any vacancy, and so is its activation energy in equilibrium, along its easiest direction. Routes and sites that aren't listed aren't compared, and may be lower.", "known_errors": "These solution energies haven't been checked against measurements. Interstitials' barriers in compounds haven't been checked against measurements. In compounds, activation energies were on average 51% off the measured ones, and 9 of 10 were too high. That misses our mark for the values. In tests, a final mesh 1.6 times as dense moved 9 solution energies by 0.03 eV on average (0.9% of their size, and 0.06 eV at most). Cells of twice the size moved 15 solution energies by 0.05 eV on average (1.4% of their size, and 0.19 eV at most). VASP in our DFT code's place moved 9 solution energies by 0.01 eV on average (0.3% of their size, and 0.03 eV at most).", "doubts": ["Some of these results are doubtful; see the notes after them."], "host": {"name": "MoP", "structure": "WC type", "space_group": "P-6m2 (187)", "r²SCAN lattice constants, Å": [3.236, 3.236, 3.181], "r²SCAN bulk modulus, GPa": 233, "supercell": "128 sites, at least 12.73 Å from their images", "formation energy, eV per atom": {"r²SCAN": -0.71, "PBEsol": -0.76, "RPBE": -0.63, "optB86b-vdW": -0.69}, "r²SCAN mean Bader charges, e": {"Mo": 0.81, "P": -0.81}, "r²SCAN chemical potentials, in eV from the pure elements'": {"Mo-rich": {"Mo": 0.0, "P": -1.41}, "P-rich": {"Mo": -1.41, "P": 0.0}}}, "sites": {"on the Mo site": {"solution energy, eV": {"against pure Mo": {"r²SCAN": 2.76, "PBEsol": 2.78, "RPBE": 2.55, "optB86b-vdW": 2.63}, "Mo-rich": {"r²SCAN": 2.76, "PBEsol": 2.78, "RPBE": 2.55, "optB86b-vdW": 2.63}, "P-rich": {"r²SCAN": 1.34, "PBEsol": 1.26, "RPBE": 1.29, "optB86b-vdW": 1.26}}, "agreement": "r²SCAN, PBEsol, RPBE and optB86b-vdW put its value against pure Mo from 2.55 to 2.78 eV, a spread of 8% of r²SCAN's value.", "in r²SCAN": {"guest's nearest atoms' distances, Å": {"P": [2.29, 2.29, 2.29, 2.29], "Mo": [2.53, 2.53]}, "guest's Bader charge, e": 1.55, "guest's Bader volume, Å³": 2.6, "guest's moment, μB": 0.0, "relaxation volume, Å³": 0.8, "those distances in the perfect crystal, Å": {"P": [2.45, 2.45, 2.45, 2.45, 2.45, 2.45], "Mo": [3.18, 3.18]}, "guest's distance from the site, Å": 0.85, "largest move of a host atom, Å": 0.03, "strain energy of the fixed cell, eV": 0.0, "atoms around the guest (x y z from it, Å)": "P 0.75 1.45 -1.60; P -0.88 -1.37 -1.60; P 0.75 1.45 1.61; P -0.88 -1.37 1.61; Mo -0.89 2.37 0.00; Mo -2.49 -0.42 0.00; P 2.34 -1.35 -1.60; P 2.34 -1.35 1.60; Mo 0.74 -0.43 -3.15; Mo 0.74 -0.43 3.15; P -2.50 1.44 -1.60; P -2.50 1.44 1.60; Mo 2.38 2.40 0.00; Mo -0.89 -3.26 0.00"}}, "on the P site": {"solution energy, eV": {"against pure P": {"r²SCAN": 1.68, "PBEsol": 1.64, "RPBE": 1.38, "optB86b-vdW": 1.54}, "Mo-rich": {"r²SCAN": 0.26, "PBEsol": 0.11, "RPBE": 0.13, "optB86b-vdW": 0.17}, "P-rich": {"r²SCAN": 1.68, "PBEsol": 1.64, "RPBE": 1.38, "optB86b-vdW": 1.54}}, "agreement": "r²SCAN, PBEsol, RPBE and optB86b-vdW put its value against pure P from 1.38 to 1.68 eV, a spread of 18% of r²SCAN's value.", "in r²SCAN": {"guest's nearest atoms' distances, Å": {"Mo": [2.46, 2.46, 2.46, 2.46, 2.46, 2.46], "P": [3.15, 3.15, 3.19, 3.19, 3.19, 3.19]}, "guest's Bader charge, e": 1.16, "guest's Bader volume, Å³": 4.0, "guest's moment, μB": 0.0, "relaxation volume, Å³": -3.3, "those distances in the perfect crystal, Å": {"Mo": [2.45, 2.45, 2.45, 2.45, 2.45, 2.45], "P": [3.18, 3.18]}, "guest's distance from the site, Å": 0.0, "largest move of a host atom, Å": 0.05, "strain energy of the fixed cell, eV": 0.0, "atoms around the guest (x y z from it, Å)": "Mo 0.00 -1.86 1.60; Mo 1.61 0.93 -1.60; Mo -1.61 0.93 1.60; Mo 0.00 -1.86 -1.60; Mo 1.61 0.93 1.60; Mo -1.61 0.93 -1.60; P 0.00 0.00 -3.15; P 0.00 0.00 3.15; P 1.59 -2.76 0.00; P 3.19 0.01 0.00; P -1.59 -2.76 0.00; P 1.60 2.76 0.00; P -3.19 0.01 0.00; P -1.60 2.76 0.00"}}, "added, as an interstitial": {"solution energy, eV": {"r²SCAN": 1.25, "PBEsol": 1.27, "RPBE": 1.23, "optB86b-vdW": 1.27}, "agreement": "r²SCAN, PBEsol, RPBE and optB86b-vdW put it from 1.23 to 1.27 eV, a spread of 3% of r²SCAN's value.", "in r²SCAN": {"form": "The guest lies off the sites, 1.87 Å from the nearest.", "guest's nearest atoms' distances, Å": {"P": [2.02, 2.02, 2.02], "Mo": [2.46, 2.46, 2.46, 2.46, 2.46, 2.46]}, "guest's Bader charge, e": 1.47, "guest's Bader volume, Å³": 2.0, "guest's moment, μB": 0.0, "relaxation volume, Å³": 6.2, "atoms around the guest (x y z from it, Å)": "P 0.00 -2.02 0.00; P 1.75 1.01 0.00; P -1.75 1.01 0.00; Mo 1.63 -0.94 -1.58; Mo -1.63 -0.94 -1.58; Mo 0.00 1.88 -1.58; Mo 1.63 -0.94 1.58; Mo 0.00 1.88 1.58; Mo -1.63 -0.94 1.58", "strain energy of the fixed cell, eV": 0.02}}}, "compared": {"Mo-rich": {"lowest of these sites": {"r²SCAN": "P site", "PBEsol": "P site", "RPBE": "P site", "optB86b-vdW": "P site"}, "each route's highest saddle over the guest on its lowest site, eV": {"as an interstitial": {"r²SCAN": 3.06, "PBEsol": 3.11, "RPBE": 2.97, "optB86b-vdW": 2.99}, "by Mo vacancies": {"r²SCAN": 8.46, "PBEsol": 8.82, "RPBE": 7.94, "optB86b-vdW": 8.28}, "by P vacancies": {"r²SCAN": 3.92, "PBEsol": 3.8, "RPBE": 3.55, "optB86b-vdW": 3.86}}, "lowest of these routes": {"r²SCAN": "as an interstitial", "PBEsol": "as an interstitial", "RPBE": "as an interstitial", "optB86b-vdW": "as an interstitial"}}, "P-rich": {"lowest of these sites": {"r²SCAN": "interstitial", "PBEsol": "Mo site", "RPBE": "interstitial", "optB86b-vdW": "Mo site"}, "each route's highest saddle over the guest on its lowest site, eV": {"as an interstitial": {"r²SCAN": 2.08, "PBEsol": 1.97, "RPBE": 1.86, "optB86b-vdW": 1.9}, "by Mo vacancies": {"r²SCAN": 4.65, "PBEsol": 4.63, "RPBE": 4.32, "optB86b-vdW": 4.45}, "by P vacancies": {"r²SCAN": 5.77, "PBEsol": 5.7, "RPBE": 4.95, "optB86b-vdW": 5.51}}, "lowest of these routes": {"r²SCAN": "as an interstitial", "PBEsol": "as an interstitial", "RPBE": "as an interstitial", "optB86b-vdW": "as an interstitial"}}}, "notes_on_the_results": {"doubts": ["The route by Mo vacancies has doubts, which its own record lists."]}, "run_times": ["r²SCAN relaxation of the perfect supercell, in our DFT code (128 atoms): 72 s on 16 vCPUs (AMD EPYC).", "r²SCAN single points at the full cutoff, on the fine mesh with a search for lower electronic states, and on the coarse mesh, in our DFT code (128 atoms): 1,116 s on 16 vCPUs (Intel Xeon).", "single points in PBEsol, RPBE, optB86b-vdW, in our DFT code (128 atoms): 131 s on 8 vCPUs (AMD EPYC).", "relaxations of a reference crystal or molecule in each functional, in our DFT code, 8 runs (1 to 8 atoms): 5 to 62 s each on 8 vCPUs (AMD EPYC, Intel Xeon).", "a search for single sites' forms with the learned potential PET-OMat-S 1.0, which only proposes structures, 2 runs (128 atoms): 40 to 106 s each on 4 vCPUs (AMD EPYC).", "r²SCAN relaxations of one site, in our DFT code, 2 runs (128 atoms): 136 to 406 s each on 8 vCPUs (AMD EPYC 9755).", "r²SCAN single points at the full cutoff, on the fine mesh with a search for lower electronic states, and on the coarse mesh, in our DFT code, 5 runs (128 to 129 atoms): 33 to 40 s each on one H100.", "single points in PBEsol, RPBE, optB86b-vdW, in our DFT code, 3 runs (128 to 129 atoms): 11 to 21 s each on one H100.", "a search for forms and paths with the learned potential PET-OMat-S 1.0, which only proposes structures (129 atoms): 579 s on 8 vCPUs (Intel Xeon).", "a stretch of the search for the lowest path, which is many r²SCAN relaxations and elastic bands, in our DFT code (129 atoms): 96 s on one H100."]}